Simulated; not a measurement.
{"formula": "Cs2PbO3", "space_group": "Cmcm", "property": "infrared spectrum", "method": {"name": "r²SCAN, from the harmonic vibrations at Γ and the Born charges", "program": "dft", "known_error": "In our tests of r²SCAN on 200 measured infrared and Raman lines of 41 crystals, half of the frequencies were within 1.6% and nine in ten within 7%, soft ones worst, but no intensity was compared with a measurement."}, "notes": ["By symmetry, the optical modes are 5Ag + 6B1g + 3B2g + 4B3g, seen in Raman spectra alone; 4B1u + 5B2u + 4B3u, seen in infrared spectra alone; and 2Au, seen in neither.", "Only a few kinds of bond are examined in naming a mode's motion, so it may also stretch others.", "The lines are at their harmonic, transverse frequencies. Stability away from Γ wasn't calculated. Intensities are areas, averaged over directions and for a mole of the formula as it's written. A relative one has the largest as 100, and is null where symmetry forbids the line. Brackets give the direction of the field that is absorbed. Only the main shares of the kinetic energy are given.", "The values leave out spin–orbit coupling.", "The remaining notes are on the crystal's structure and ground state.", "The gap in r²SCAN is typically 20 to 30% too narrow, by our tests."], "caution": "Some of these results are doubtful; see the notes after them.", "values": {"infrared_active_lines": 13, "strongest_line_cm-1": 364, "its_intensity_km_per_mol": 794, "total_intensity_km_per_mol": 2727, "highest_polar_longitudinal_frequency_cm-1": 602, "lines": [{"frequency_cm-1": 15, "symmetry": "B1u (∥ c)", "relative_intensity": 14, "raman_active": false, "kinetic_energy": "O 49%, Cs 32%, Pb 19%"}, {"frequency_cm-1": 47, "symmetry": "B1g", "relative_intensity": null, "raman_active": true, "kinetic_energy": "Cs 75%"}, {"frequency_cm-1": 48, "symmetry": "B2g", "relative_intensity": null, "raman_active": true, "kinetic_energy": "Cs 97%"}, {"frequency_cm-1": 63, "symmetry": "Au", "relative_intensity": null, "raman_active": false, "kinetic_energy": "Cs 100%"}, {"frequency_cm-1": 68, "symmetry": "B3u (∥ a)", "relative_intensity": 3, "raman_active": false, "kinetic_energy": "Cs 77%, Pb 18%"}, {"frequency_cm-1": 68, "symmetry": "B1g", "relative_intensity": null, "raman_active": true, "kinetic_energy": "Cs 99%"}, {"frequency_cm-1": 71, "symmetry": "Ag", "relative_intensity": null, "raman_active": true, "kinetic_energy": "Cs 97%"}, {"frequency_cm-1": 73, "symmetry": "B2u (∥ b)", "relative_intensity": 4, "raman_active": false, "kinetic_energy": "Cs 73%, Pb 22%"}, {"frequency_cm-1": 75, "symmetry": "B1g", "relative_intensity": null, "raman_active": true, "kinetic_energy": "O 42%, Pb 34%, Cs 25%"}, {"frequency_cm-1": 76, "symmetry": "B3g", "relative_intensity": null, "raman_active": true, "kinetic_energy": "Cs 93%"}, {"frequency_cm-1": 77, "symmetry": "B1u (∥ c)", "relative_intensity": 3, "raman_active": false, "kinetic_energy": "O 57%, Pb 26%, Cs 17%"}, {"frequency_cm-1": 89, "symmetry": "B3u (∥ a)", "relative_intensity": 8, "raman_active": false, "kinetic_energy": "Cs 71%, Pb 19%"}, {"frequency_cm-1": 93, "symmetry": "Ag", "relative_intensity": null, "raman_active": true, "kinetic_energy": "Cs 97%"}, {"frequency_cm-1": 93, "symmetry": "B2u (∥ b)", "relative_intensity": 5, "raman_active": false, "kinetic_energy": "Cs 76%, Pb 19%"}, {"frequency_cm-1": 100, "symmetry": "B2g", "relative_intensity": null, "raman_active": true, "kinetic_energy": "O 98%"}, {"frequency_cm-1": 115, "symmetry": "B1g", "relative_intensity": null, "raman_active": true, "kinetic_energy": "O 50%, Pb 49%"}, {"frequency_cm-1": 120, "symmetry": "Ag", "relative_intensity": null, "raman_active": true, "kinetic_energy": "Pb 87%"}, {"frequency_cm-1": 130, "symmetry": "B3g", "relative_intensity": null, "raman_active": true, "kinetic_energy": "O 73%, Pb 22%"}, {"frequency_cm-1": 160, "symmetry": "B3u (∥ a)", "relative_intensity": 10, "raman_active": false, "kinetic_energy": "O 91%"}, {"frequency_cm-1": 190, "symmetry": "B1u (∥ c)", "relative_intensity": 38, "raman_active": false, "kinetic_energy": "O 92%"}, {"frequency_cm-1": 193, "symmetry": "B3g", "relative_intensity": null, "raman_active": true, "kinetic_energy": "Pb 75%, O 22%"}, {"frequency_cm-1": 208, "symmetry": "B1g", "relative_intensity": null, "raman_active": true, "kinetic_energy": "O 100%"}, {"frequency_cm-1": 252, "symmetry": "B2u (∥ b)", "relative_intensity": 33, "raman_active": false, "kinetic_energy": "O 89%"}, {"frequency_cm-1": 290, "symmetry": "B2g", "relative_intensity": null, "raman_active": true, "kinetic_energy": "O 100%", "motion": "stretches Pb–O"}, {"frequency_cm-1": 345, "symmetry": "Au", "relative_intensity": null, "raman_active": false, "kinetic_energy": "O 100%", "motion": "stretches Pb–O"}, {"frequency_cm-1": 364, "symmetry": "B1u (∥ c)", "relative_intensity": 100, "raman_active": false, "kinetic_energy": "O 93%", "motion": "stretches Pb–O"}, {"frequency_cm-1": 404, "symmetry": "B3u (∥ a)", "relative_intensity": 59, "raman_active": false, "kinetic_energy": "O 86%", "motion": "stretches Pb–O"}, {"frequency_cm-1": 450, "symmetry": "B1g", "relative_intensity": null, "raman_active": true, "kinetic_energy": "O 97%", "motion": "stretches Pb–O"}, {"frequency_cm-1": 459, "symmetry": "B3g", "relative_intensity": null, "raman_active": true, "kinetic_energy": "O 97%", "motion": "stretches Pb–O"}, {"frequency_cm-1": 483, "symmetry": "Ag", "relative_intensity": null, "raman_active": true, "kinetic_energy": "O 99%", "motion": "stretches Pb–O"}, {"frequency_cm-1": 497, "symmetry": "B2u (∥ b)", "relative_intensity": 31, "raman_active": false, "kinetic_energy": "O 96%", "motion": "stretches Pb–O"}, {"frequency_cm-1": 563, "symmetry": "B2u (∥ b)", "relative_intensity": 38, "raman_active": false, "kinetic_energy": "O 96%", "motion": "stretches Pb–O"}, {"frequency_cm-1": 583, "symmetry": "Ag", "relative_intensity": null, "raman_active": true, "kinetic_energy": "O 95%", "motion": "stretches Pb–O"}]}, "structure": {"cell": {"a": 11.377, "b": 7.846, "c": 6.087}, "sites": [["Cs", "8g", 0.1627, 0.146, 0.25], ["Pb", "4c", 0, 0.5888, 0.25], ["O", "4c", 0, 0.8489, 0.25], ["O", "8e", 0.3757, 0, 0]], "relaxed_in": "r²SCAN", "starting_structure": "a calculated one from the Materials Project"}, "ground_state": {"method": "r²SCAN", "program": "dft", "energy_above_hull_meV_per_atom": 0, "magnetic_order": "none"}, "notes_on_the_results": {"notes": ["The Born charges, as means over directions and each element's atoms, are 1.37 for Cs, 3.40 for Pb and −2.05 for O. A line's dipole needn't follow from the mean Born charges, since their principal values run from 2.44 to 4.71 for Pb and from −2.85 to −1.50 for O.", "The polar mode at 15 cm⁻¹ is so soft that a small error in the forces would move it far.", "The lowest vibration at Γ, at 15 cm⁻¹, is too near zero to tell whether the crystal would distort.", "The remaining notes are on the crystal's structure and ground state.", "The crystal's relaxation began in space group Cmc2_1 with 12 atoms in the primitive cell, and ended within 0.03 Å of the higher symmetry of space group Cmcm."]}, "run_times": {"this_property": ["r²SCAN DFPT Γ-point phonons, permittivity and Born charges with their ground state (12 atoms, 72 k-points, further k-points of its own for the field's response): 74 s on 16 vCPUs (Intel Xeon)."]}}